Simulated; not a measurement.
{"formula": "KCePuS4", "space_group": "Imma", "property": "plasma frequency and Fermi velocity", "method": {"name": "r²SCAN+rVV10", "program": "The DFT code and BoltzTraP2 26.3.1", "known_error": "In our tests on 28 metals, its plasma frequencies missed the measured ones by 13% in the median and were mostly too high, most of all in the magnets Fe and FeSn, at 1.7 and 2.6 times the measured."}, "notes": ["BoltzTraP2 interpolated the bands from 216 irreducible k-points. The sums over the Fermi surface are at 300 K, without spin–orbit coupling. The plasma frequency is Drude's, unscreened. All electrons are taken to have one mean free path λ, which isn't calculated. Correlations that make electrons heavier are left out.", "In reality an actinide's 5f bands are much changed by spin–orbit coupling and by correlation, which are left out, so these figures are only a rough guide wherever those bands reach the Fermi level.", "These are the figures of the magnetic order that is given, and can change much with that order.", "Where Ce's 4f states lie at the Fermi level, their correlation can make the real velocity and plasma frequency far lower.", "The remaining notes are on the crystal's structure and ground state.", "r²SCAN leaves the 4f electron of trivalent Ce at the Fermi level, which can make an insulator a metal. A partly filled 4f shell has several states in r²SCAN, and a calculation can end in one that is up to 0.1 eV per atom above the lowest.", "A partly filled 5f shell has several states in r²SCAN, and a calculation can end in one that is up to 0.1 eV per atom above the lowest, with another gap and another ranking of the magnetic orders.", "r²SCAN puts the filled 5f levels of plutonium too high and the empty ones too low, which can close a gap, and then makes its magnetic order unreliable.", "r²SCAN+rVV10 can give a metal moments that are too large, or that the real one lacks, and can choose the wrong order."], "caution": "Some of these results are doubtful; see the notes after them.", "structure": {"cell": {"a": 8.413, "b": 8.504, "c": 11.872}, "sites": [["K", "4e", 0, 0.25, 0.6269], ["Ce", "4a", 0, 0, 0], ["Pu", "4c", 0.25, 0.25, 0.25], ["S", "8h", 0, 0.0431, 0.2341], ["S", "8i", 0.214, 0.25, 0.0203]], "relaxed_in": "r²SCAN+rVV10", "starting_structure": "a calculated one from the Alexandria database"}, "values": {"plasma_frequency_eV": 0.2, "rms_fermi_velocity_1e5_m_per_s": 0.14, "resistivity_times_mean_free_path_1e-16_ohm_m2": 219, "lowest_plasma_frequency_eV": 0.12, "highest_plasma_frequency_eV": 0.29, "resistivity_times_mean_free_path_along_best_axis_1e-16_ohm_m2": 123, "resistivity_times_mean_free_path_along_worst_axis_1e-16_ohm_m2": 375, "spin_polarisation_of_current_percent": 100}, "ground_state": {"method": "r²SCAN+rVV10", "program": "dft", "energy_above_hull_meV_per_atom": 88, "magnetic_order": "ferromagnetic", "kind_of_order_is_decided_in_this_method": false}, "notes_on_the_results": {"notes": ["The plasma frequency is 0.29 eV along a, 0.13 along c and 0.12 along b, with a root mean square of 0.20.", "The resistivity times λ is 123 × 10⁻¹⁶ Ω m² along a, 347 along b and 375 along c, with a harmonic mean of 219.", "The mean plasma frequency is 0.20 eV for the majority spin and 0.00 eV for the minority spin, which add in squares. In these sums the two spins have 2.28 and 0.00 states per eV and atom. With one relaxation time, the current's spin polarisation is 100%, in favour of the majority spin.", "A plasma frequency under 0.2 eV may be mostly the k-mesh's noise.", "The remaining notes are on the crystal's structure and ground state.", "The ground state's moments on plutonium are the spins alone, without the orbital moments that spin–orbit coupling brings. The real moments on plutonium, and their order, may be quite different, or they may vanish.", "The magnetic order is undecided, since the lowest states are too close to rank with confidence.", "Spin–orbit coupling takes the ground state's density of states at the Fermi level from 1.50 to 1.93 per eV per atom. So large a change may come from a sharp peak, and is then unreliable."]}, "run_times": {"this_property": ["r²SCAN+rVV10 single point with band energies, 11 runs (14 atoms, 6×6×6 k-mesh, spin-polarised): from 3.0 min to 12 min (both of those: bands at 38 k-points) on 16 vCPUs (Intel Xeon), summing to 63 min.", "BoltzTraP2, band interpolation and Boltzmann transport, 3 runs (14 atoms, 6 bands): from 2 s (38 irreducible k-points) to 4 s (216 irreducible k-points) on 4 vCPUs (AMD EPYC), summing to 8 s.", "Together these used 17 vCPU-hours."]}}